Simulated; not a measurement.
{"formula": "Ca2AgAu", "space_group": "Amm2", "property": "optical response and colour of a metal", "method": {"name": "r²SCAN", "program": "dft", "known_error": "In our tests on 21 metals, its reflectance near 633 nm missed the measured one by 4 percentage points in the median, but by 19 to 28 in copper, TiN and AuAl₂, and in an earlier test by 38 in VN."}, "notes": ["The spectrum is that of independent particles, without local fields or spin–orbit coupling. The free electrons' damping isn't calculated, but taken as 0.1 eV. The transitions between bands are smeared by 0.1 eV, and their lifetimes, which would smooth peaks and dips, are left out.", "A reflectance is a flat surface's at normal incidence, and the colour is that of its mirror reflection in daylight. They and ε are means over polarisations. The film is free-standing and has that mean ε, and the sunlight is AM1.5G. The sphere is far smaller than the wavelength, and a value for a range is a mean over photon energy.", "r²SCAN puts the filled d bands of Ag and Au too high, so any transitions from them begin too low, in a true metal by some tenths of an eV.", "The lowest plasmon is taken as the first energy at which ε₁ rises through zero with an ε₂ under 2, or under 5 if that zero is sharp. The strongest peak of energy loss can lie far higher. Over 8 eV ε₁ often grazes zero, so the plasmon can be many eV wide, and another zero could have counted. Its energy hasn't been tested against measurement."], "values": {"unscreened_plasma_energy_of_free_electrons_eV": 4.76, "least_unscreened_plasma_energy_over_polarisations_eV": 4.11, "polarisation_of_plasmon_and_onset": "along a", "lowest_plasmon_eV": 8.15, "interband_onset_eV": null, "reflectance_percent": {"450 nm": 59, "550 nm": 56, "633 nm": 59, "650 nm": 59}, "permittivity_at_633_nm": {"ε1": -5.7, "ε2": 11}, "interband_ε2": {"0.5 eV": 37, "0.75 eV": 41, "1 eV": 27, "1.25 eV": 17, "1.5 eV": 12, "2 eV": 11, "3 eV": 4.3, "5 eV": 4.1}, "plasmonic_quality_−ε1/ε2_at_633_nm": 0.5, "colour_CIELAB": {"L*": 81, "a*": 3, "b*": 0, "C*": 3}, "sunlight_absorbed_by_an_opaque_piece_percent": 33, "daylight_through_a_10_nm_film_percent": 41, "width_of_hyperbolic_range_eV": 0.0, "absorption_of_a_small_sphere_in_water_um2_per_um3": {"400 to 700 nm": 37, "700 to 1350 nm": 6.7}, "mean_interband_ε2_from_800_to_2500_nm": 27}, "structure": {"cell": {"a": 4.605, "b": 4.038, "c": 11.141}, "sites": [["Ca", "2a", 0, 0, 0], ["Ca", "2b", 0.5, 0, 0.2813], ["Ag", "2a", 0, 0, 0.7159], ["Au", "2b", 0.5, 0, 0.563]], "relaxed_in": "r²SCAN", "starting_structure": "a calculated one from the Open Quantum Materials Database"}, "ground_state": {"method": "r²SCAN", "program": "dft", "energy_above_hull_meV_per_atom": 0, "magnetic_order": "none"}, "notes_on_the_results": {"notes": ["The free electrons' plasma energy is 4.76 eV (5.6 along a, 4.1 along b and 4.4 along c). The plasmon is given for light polarised along a, where the crystal conducts best. That polarisation's ε₁ first rises through zero at 3.88 eV, but with an ε₂ of 2.3 that is too damped to count as a plasmon. With such a loss a zero counts only if its width is under a fifth of its energy, and this one's width is 0.78 eV. The lowest zero that is sharp, or has little loss, is the plasmon at 8.15 eV. By axis, the lowest plasmons are: none under 8 eV (a zero at 3.88 eV is too damped) along a, 7.86 eV (a zero at 3.75 eV is too damped) along b and none under 8 eV (a zero at 4.06 eV is too damped) along c.", "Up to 8 eV, the mean ε₂ of the transitions between bands has a local peak of 4.2 at 5.1 eV. For light polarised along a, the ε₂ of the transitions between bands is already over 1 at 0.3 eV, the lowest energy that is looked at, so no onset is given. A clear window, in which it stays under 1 just above the plasmon, is looked for only where the plasmon lies under 5 eV.", "At 633 nm, by axis, ε is −7.5 + 6.7i along a, −5.2 + 14i along b and −4.3 + 14i along c. Depending on the polarisation, it reflects 66% along a, 57% along b and 55% along c, a contrast of 11 points.", "Between 0.5 and 5 eV, a small sphere of it in water absorbs with its most prominent peak at 3.41 eV, where its cross-section for each volume is 114 μm² per μm³ and ε is −3.0 + 2.6i for the polarisation that absorbs most. The sphere's plasmon needs ε₁ near −3.5 and a small ε₂.", "From 4.70 eV to 6.02 eV, ε₁ is negative for one polarisation and positive for another, and that is the widest of several such stretches. But to count as hyperbolic it has to be larger in size than ε₂ in both, and no such range is 0.05 eV wide. Within that stretch it comes nearest at 5.16 eV, where ε is −0.61 + 3.6i along a, 0.76 + 4.0i along b and 1.0 + 4.7i along c."]}, "run_times": {"this_property": ["r²SCAN single point with independent-particle optics (4 atoms, 576 k-points, 70 bands, k·p interpolation between the k-points): 69 s on 4 vCPUs (AMD EPYC)."]}}